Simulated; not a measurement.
{"formula": "NbVRu", "space_group": "P4/nmm", "property": "orbital make-up of the electronic states", "method": {"name": "r²SCAN, with Löwdin's projections of the states", "program": "our DFT code", "known_error": "In our tests on 61 crystals, our DFT code and VASP agreed within 0.05 eV on a centre and 1 point on a share nine times in ten, but another choice of orbitals often changes a share by 10 to 60% of itself, and typically moves a centre by 0.1 eV, or by 0.3 for an early metal's d and 0.7 for a metal's p."}, "notes": ["Our DFT code projects the states on free atoms' orbitals, made orthogonal by Löwdin's method, and our own script averages over energy, so counts and shares are approximate.", "A shell's centre is the mean energy of the middle 80% of its filled states, over all its element's atoms, and its marks are the means around their 10% and 90% points. Its count includes its share of the bonds, so a formally empty shell has one too.", "Energies are from the Fermi level, and states are counted down to −12 eV, or −17 for Nb 4d and V 3d. A shell may have gaps between its marks, so its centre is a mean and needn't be a level. Weight in a distant band can pull a mark far out, and the centre too.", "Densities of states are of both spins, and are converged to about 5%, except beside narrow peaks and in dips. Those at the Fermi level are averaged over about 0.1 eV, so beside a steep edge they take in its tail.", "The rest of the states lies in shells that aren't named, such as most elements' outer s, or in no orbital, as between the atoms. Most metals' empty p shells aren't projected on, so their neighbours' counts and shares take in part of that weight."], "values": {"filled_shells": {"Nb 4d": {"electrons_per_atom": 4.2, "centre_eV": -1.96, "lower_mark_eV": -4.2, "upper_mark_eV": -0.4}, "V 3d": {"electrons_per_atom": 3.9, "centre_eV": -2.42, "lower_mark_eV": -4.5, "upper_mark_eV": -0.8}, "Ru 4d": {"electrons_per_atom": 7.3, "centre_eV": -3.17, "lower_mark_eV": -4.7, "upper_mark_eV": -1.3}}, "states_at_the_fermi_level_per_eV_per_atom": 0.72, "mean_states_per_eV_per_atom_in_ranges_from_the_fermi_level": {"−1.5 to 0 eV": 0.91, "−0.3 to 0 eV": 0.73, "0 to 0.3 eV": 0.76, "0 to 1.5 eV": 1.04}, "shares_at_the_fermi_level_percent": {"Nb 4d": 46, "V 3d": 22, "Ru 4d": 20, "the rest": 13}, "states_at_the_fermi_level_per_eV_per_atom_of_its_element": {"Nb 4d": 0.99, "V 3d": 0.47, "Ru 4d": 0.43}}, "structure": {"origin_choice": 2, "cell": {"a": 2.914, "c": 10.627}, "sites": [["Nb", "2c", 0.25, 0.25, 0.1084], ["V", "2c", 0.25, 0.25, 0.4256], ["Ru", "2c", 0.25, 0.25, 0.7071]], "relaxed_in": "r²SCAN", "starting_structure": "a calculated one from the Alexandria database"}, "ground_state": {"method": "r²SCAN", "program": "our DFT code", "energy_above_hull_meV_per_atom": 70, "magnetic_order": "none"}, "notes_on_the_results": {"notes": ["Within 1.5 eV of the Fermi level the density of states, per eV and atom and averaged over about 0.1 eV, is highest (1.55) at +1.10 eV. Within 1.5 eV of the Fermi level it is lowest (0.72) at the Fermi level."]}, "run_times": {"this_property": ["Our DFT code, r²SCAN single point with density of states (6 atoms, 576 k-points, 3,388-point k-mesh for the density of states): 33 s on 4 vCPUs (AMD EPYC)."]}}